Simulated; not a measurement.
{"formula": "PrRu4P12", "space_group": "Im-3", "property": "the elastic constants, and the bulk, shear and Young's moduli", "method": {"name": "small strains, starting from the crystal as relaxed in rVV10", "program": "VASP 6.6.1", "run_in": "rVV10", "as_run": ["VASP strained the relaxed crystal, in rVV10."], "in_general": "The cell is strained slightly along each independent direction, its atoms are relaxed, and the elastic constants are read from the stresses, in the ground state's own method and magnetic order. The moduli are Hill's means for a dense polycrystal at 0 K. They say how a perfect crystal gives at first, and nothing of when it yields or breaks. Our DFT code, VASP or ABINIT gives the forces and stresses, and our own scripts fit the constants to them. Outside our DFT code they also relax the atoms, and they correct VASP's stress for its cutoff.", "caveats": ["Our PAW files hold the 4f electrons of Pr in the core, as those of a trivalent ion, so its 4f moments and levels are left out unless a method treats that shell by name."]}, "notes": ["VASP strained the relaxed crystal, in rVV10."], "structure": {"cell": {"a": 8.189}, "sites": [["Pr", "2a", 0, 0, 0], ["Ru", "8c", 0.25, 0.25, 0.25], ["P", "24g", 0, 0.1427, 0.3578]], "relaxed_in": "rVV10", "starting_structure": "a calculated one from the Materials Project"}, "values": {"bulk_modulus_in_GPa": 149, "shear_modulus_in_GPa": 96, "Young's_modulus_in_GPa": 238}, "notes_on_the_results": {"notes": ["Elastic constants in GPa (atoms relaxed under strains of about 2%): C₁₁ = 274, C₁₂ = 87.0, C₄₄ = 98.1.", "A polycrystal, by Hill's mean: bulk modulus 149 GPa, shear modulus 96.3 GPa, Young's modulus 238 GPa, Poisson's ratio 0.23."]}, "run_times": {"this_calculation": ["The learned potential PET-OMat, finite-difference Hessian to precondition DFT's relaxation, 2 runs (17 atoms): 16 to 17 s each on 4 vCPUs (AMD EPYC).", "VASP, rVV10 relaxation in a fixed cell for the elastic constants, 2 runs (17 atoms, 8×8×8 k-mesh, 3 steps): 11 to 16 min each on 32 vCPUs (Intel Xeon).", "Together these used 14 vCPU-hours."]}}